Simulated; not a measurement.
{"formula": "Rh4PdPt3", "space_group": "C2/m", "property": "Bader charges", "method": {"name": "r²SCAN, with Bader's analysis of the density", "program": "our DFT code", "known_error": "In our tests on over 100 crystals, our DFT code's and VASP's mean charges of an element differed by 0.01 e in the median, and by about 0.3 e at most, in perchlorates, where our DFT code's match a calculation with all the electrons."}, "notes": ["A Bader charge is not an oxidation state: in a salt it's usually smaller, and in an alloy it also counts how the atoms share the space.", "Our own script averages the atoms' charges, and gives any maximum of the density on a bond between two like atoms of a non-metal or metalloid to those atoms.", "Electrons between the atoms, as in an electride, count as an atom's unless the density has a maximum there.", "The values leave out spin–orbit coupling."], "caution": "The crystal's structure or ground state is in some doubt; see the notes after the results.", "structure": {"cell": {"a": 8.621, "b": 3.875, "c": 7.747, "beta": 116.67}, "sites": [["Rh", "4i", 0.2496, 0, 0.3748], ["Rh", "4i", 0.25, 0, 0.8751], ["Pd", "2a", 0, 0, 0], ["Pt", "2c", 0, 0, 0.5], ["Pt", "4i", 0.4992, 0, 0.2499]], "relaxed_in": "r²SCAN", "starting_structure": "a calculated one from the Alexandria database"}, "values": {"mean_charges_e": {"Rh": 0.16, "Pd": 0.01, "Pt": -0.21}, "mean_basin_volumes_Å3": {"Rh": 13.7, "Pd": 13.8, "Pt": 15.7}}, "ground_state": {"method": "r²SCAN", "program": "our DFT code", "energy_above_hull_meV_per_atom": 39, "magnetic_order": "antiferromagnetic", "kind_of_order_is_decided_in_this_method": false}, "notes_on_the_results": {"notes": ["The remaining notes are on the crystal's structure and ground state.", "The magnetic order is undecided, since the lowest states are too close to rank with confidence. Only some starts reach its moments, and DFT often gives such a metal moments that the real one lacks, so this one's may not be real.", "The moments vanish in a run with spin–orbit coupling, so the magnetic order that is given may exist only without it."]}, "run_times": {"this_property": ["Our DFT code, r²SCAN single point with Bader charges (16 atoms, 432 k-points, spin-polarised): 88 s on 16 vCPUs (AMD EPYC)."]}}